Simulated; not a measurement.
{"formula": "VRuIrAl", "space_group": "F-43m", "property": "plasma frequency and Fermi velocity", "method": {"name": "r²SCAN", "program": "The DFT code and BoltzTraP2 26.3.1", "known_error": "In our tests on 28 metals, its plasma frequencies missed the measured ones by 13% in the median and were mostly too high, most of all in the magnets Fe and FeSn, at 1.7 and 2.6 times the measured."}, "notes": ["BoltzTraP2 interpolated the bands from 145 irreducible k-points. The sums over the Fermi surface are at 300 K, without spin–orbit coupling. The plasma frequency is Drude's, unscreened. All electrons are taken to have one mean free path λ, which isn't calculated. Correlations that make electrons heavier are left out.", "These are the figures of the magnetic order that is given, and can change much with that order.", "The remaining notes are on the crystal's structure and ground state.", "r²SCAN can give a metal moments that are too large, or that the real one lacks, and can choose the wrong order."], "caution": "The crystal's structure or ground state is in some doubt; see the notes after the results.", "structure": {"cell": {"a": 5.996}, "sites": [["V", "4a", 0, 0, 0], ["Ru", "4c", 0.25, 0.25, 0.25], ["Ir", "4d", 0.75, 0.75, 0.75], ["Al", "4b", 0.5, 0.5, 0.5]], "relaxed_in": "r²SCAN", "starting_structure": "a calculated one from the Alexandria database"}, "values": {"plasma_frequency_eV": 2.33, "rms_fermi_velocity_1e5_m_per_s": 2.11, "resistivity_times_mean_free_path_1e-16_ohm_m2": 19.6, "spin_polarisation_of_current_percent": 100}, "ground_state": {"method": "r²SCAN", "program": "dft", "energy_above_hull_meV_per_atom": 43, "magnetic_order": "ferromagnetic", "kind_of_order_is_decided_in_this_method": false}, "notes_on_the_results": {"notes": ["The mean plasma frequency is 2.33 eV for the majority spin and 0.00 eV for the minority spin, which add in squares. In these sums the two spins have 0.63 and 0.00 states per eV and atom. With one relaxation time, the current's spin polarisation is 100%, in favour of the majority spin.", "The remaining notes are on the crystal's structure and ground state.", "The magnetic order is undecided, since the lowest states are too close to rank with confidence."]}, "run_times": {"this_property": ["r²SCAN single point with band energies, 3 runs (4 atoms, 16×16×16 k-mesh, spin-polarised): from 15 s (bands at 56 k-points) to 47 s (bands at 320 k-points) on 4 vCPUs (AMD EPYC), summing to 83 s.", "BoltzTraP2, band interpolation and Boltzmann transport, 2 runs (4 atoms, 12 bands): 7 s (56 irreducible k-points) and 8 s (145 irreducible k-points) on 4 vCPUs (AMD EPYC).", "Together these used 6.5 vCPU-minutes."]}}